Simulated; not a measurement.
{"title": "Si (adatom) + Ge (top layer) → Si (top layer) + Ge (adatom), on Si(001)-2×1, with its top layer of Ge, with its path", "sort": "an adatom's exchange into the top layer", "process": "epitaxy on Si from the vapour, or its doping, pretreatment or contamination", "equation": "Si (adatom) + Ge (top layer) → Si (top layer) + Ge (adatom)", "surface": "Si(001)-2×1, with its top layer of Ge: rows of dimers, eight to a cell. It is clean. Before the step it holds one adatom, in the lowest place that was found outside the top layer. The displaced atom ends wherever the lowest path that was found leaves it, which needn't be its own lowest place.", "series": [{"series": "an adatom's exchange into the top layer, as the dopant changes (crystal: Si; face: (001)-2×1; cover: none; top layers: with its top layer of Ge)", "what_changes": "the dopant", "here": "Si"}, {"series": "an adatom's exchange into the top layer, as the top layers change (dopant: Si; crystal: Si; face: (001)-2×1; cover: none)", "what_changes": "the top layers", "here": "with its top layer of Ge"}], "method": {"slab": "The slab has 7 atomic layers, and was built at the bulk's r²SCAN+rVV10 lattice constants. Its lowest two layers are held, as is the underside's ending of H. The top's reconstruction and cover were chosen, and weren't tested against others. For this record DFT relaxed all but the 64 held atoms of the slab's 145 (Ge₁₆Si₉₇H₃₂), in a periodic cell of 15.37 by 15.37 Å at 90° (2.36 nm²) that is 22.5 Å high.", "dft": "Plane-wave PAW DFT in our DFT code, with a cutoff of 510 eV (around which the plane waves fade out), the single k-point (0.25, 0.25), Gaussian smearing of 0.02 eV and a dipole correction. Structures were converged on r²SCAN+rVV10's own forces, to 0.03 eV/Å unless a doubt says otherwise, by our optimiser, in which a learned potential only chooses the next point. Each energy is then a single point with a search for lower electronic states, magnetic ones included. The values in HSE06-D3(BJ), rev-vdW-DF2 and RPBE are such single points on r²SCAN+rVV10's structures, and not those methods' own minima or saddles. RPBE has no dispersion term, so can put a state that dispersion binds, as it does a large adsorbed molecule, far too high.", "search": "Paths were searched with the potential PET-MAD (PET-MAD-S 1.6, learned from r²SCAN without spin), with D3(BJ) added. It relaxed 32 chains of images to 8 given ends, and found 31 paths, repeats included. 3 of the lowest paths were then tried in DFT. The record gives one that runs downhill from the gas if there is one, and otherwise the lowest, preferring those without side reactions. Each saddle has a negative curvature in DFT, and was followed down on both sides. A lower path, or another reaction altogether, may exist.", "zero_point_terms": "They are harmonic, from the vibrations of 6 atoms at and around the reacting bonds, with all the others held. Each is for r²SCAN+rVV10's own states, and needn't suit a method whose value is between others.", "warnings": "The optimiser's points go through the program's interface for dynamics, which can warn of a trajectory's energy whenever the search jumps to an unrelated structure. A real change of electronic state at a given structure shows against its single point, and is then listed as a doubt."}, "known_errors": ["This sort of step hasn't been checked against measurements. Where 17 of our saddles' energies from the gas were set against experiments, mostly for small molecules on silicon and metals, r²SCAN+rVV10 was off by 0.38 eV on average (70% of their mean size), and too low in 16. On the same structures the error was 0.30 eV (55%) in rev-vdW-DF2, 0.28 eV (51%) in RPBE.", "In 94 random steps of this kind, a second search with two to four times the tries found a path more than 0.1 eV lower, or one with no barrier, in 6, where barriers averaged 1.0 eV. Six slower ones hadn't ended, and neither search can find a mechanism that wasn't among its routes.", "On our structures, mostly of non-metals, VASP's single points repeated 133 of r²SCAN+rVV10's barriers to 0.008 eV on average (1% of their mean size), and 159 reaction energies to 0.012 eV (1%). A finer k-mesh moved such values by under 0.01 eV on average (under 1%), and by 0.17 eV at most.", "Energies are electronic ones, extrapolated to no smearing, with no zero-point, thermal or entropy terms and no spin–orbit coupling. They hold for this slab and coverage, and the slab's size wasn't varied for this case."], "reacting_bonds": {"site_and_mechanism": "the Si adatom takes a top Ge atom's place, and pushes it out onto the surface"}, "outcome": "Two saddles were found on the path.", "values": [{"quantity": "barrier", "definition": "The energy of saddle 2 less that of the surface before the step. It's the path's largest rise from a minimum to a later saddle.", "eV": {"r²SCAN+rVV10": 0.95, "HSE06-D3(BJ)": 0.81, "rev-vdW-DF2": 0.78, "RPBE": 0.82}, "agreement": "The slab's 3 methods with dispersion span 0.17 eV, or 18% of r²SCAN+rVV10's value.", "zero_point_term_to_add_eV": {"r²SCAN+rVV10": -0.01}}, {"quantity": "reverse barrier", "definition": "The energy of saddle 2 less that of the path's end. It's the largest such rise on the way back from the path's end.", "eV": {"r²SCAN+rVV10": 0.97, "HSE06-D3(BJ)": 0.84, "rev-vdW-DF2": 0.87, "RPBE": 0.99}, "agreement": "The slab's 3 methods with dispersion span 0.13 eV, or 13% of r²SCAN+rVV10's value.", "zero_point_term_to_add_eV": {"r²SCAN+rVV10": -0.01}}, {"quantity": "reaction energy", "definition": "The energy of the path's end less that of the surface before the step. It's negative where the step releases energy. The product is the minimum in which this path ends, and may not be the lowest.", "eV": {"r²SCAN+rVV10": -0.02, "HSE06-D3(BJ)": -0.03, "rev-vdW-DF2": -0.09, "RPBE": -0.16}, "agreement": "The slab's 3 methods with dispersion agree on the sign, and span 0.07 eV.", "zero_point_term_to_add_eV": {"r²SCAN+rVV10": 0.0}}, {"quantity": "reaction energy to the lowest product found", "definition": "The same equation's energy, to the lowest product of a separate search over sites and conformers, which a learned potential proposed and DFT relaxed. No path to that product was calculated. This case's series take this value. In it Ge6 is bonded to Si145, Ge2 and Si18; Si145 is bonded to Si22, Si18, Ge5 and Ge6.", "eV": {"r²SCAN+rVV10": -0.28, "HSE06-D3(BJ)": -0.28, "rev-vdW-DF2": -0.3, "RPBE": -0.32}, "agreement": "The slab's 3 methods with dispersion agree on the sign, and span 0.02 eV, or 7% of r²SCAN+rVV10's value. RPBE, without dispersion, has the same sign as r²SCAN+rVV10."}], "rate_constants": {"about": "log₁₀ of rates in s⁻¹ over one saddle at one site, by harmonic transition-state theory. Each takes its method's energies, and r²SCAN+rVV10's quantum vibrations of the atoms that the zero-point terms cover, with those under 50 cm⁻¹ raised to that. The spread is that of the methods with dispersion. It isn't the whole error, since tunnelling, other paths, anharmonic motion and the other atoms' entropy are left out. None is given where a barrier is too low for the theory, or from a molecule that the method binds by under 3kT. They haven't been checked against measurements, and aren't rates of growth or etching.", "tables": [{"of": "From the surface before the step over saddle 2.", "rates": [{"celsius": 400, "log10_per_second": {"r²SCAN+rVV10": 5.9, "HSE06-D3(BJ)": 7.0, "rev-vdW-DF2": 7.2, "RPBE": 6.9}, "spread_in_decades": 1.3}, {"celsius": 600, "log10_per_second": {"r²SCAN+rVV10": 7.6, "HSE06-D3(BJ)": 8.4, "rev-vdW-DF2": 8.6, "RPBE": 8.3}, "spread_in_decades": 1.0}, {"celsius": 800, "log10_per_second": {"r²SCAN+rVV10": 8.6, "HSE06-D3(BJ)": 9.3, "rev-vdW-DF2": 9.4, "RPBE": 9.2}, "spread_in_decades": 0.8}, {"celsius": 1000, "log10_per_second": {"r²SCAN+rVV10": 9.3, "HSE06-D3(BJ)": 9.9, "rev-vdW-DF2": 10.0, "RPBE": 9.8}, "spread_in_decades": 0.7}]}, {"of": "Backwards from the path's end over saddle 2.", "rates": [{"celsius": 400, "log10_per_second": {"r²SCAN+rVV10": 5.4, "HSE06-D3(BJ)": 6.4, "rev-vdW-DF2": 6.2, "RPBE": 5.3}, "spread_in_decades": 1.0}, {"celsius": 600, "log10_per_second": {"r²SCAN+rVV10": 7.1, "HSE06-D3(BJ)": 7.9, "rev-vdW-DF2": 7.7, "RPBE": 7.0}, "spread_in_decades": 0.8}, {"celsius": 800, "log10_per_second": {"r²SCAN+rVV10": 8.1, "HSE06-D3(BJ)": 8.8, "rev-vdW-DF2": 8.6, "RPBE": 8.1}, "spread_in_decades": 0.7}, {"celsius": 1000, "log10_per_second": {"r²SCAN+rVV10": 8.9, "HSE06-D3(BJ)": 9.4, "rev-vdW-DF2": 9.3, "RPBE": 8.8}, "spread_in_decades": 0.5}]}]}, "states": {"about": "All of these are r²SCAN+rVV10's, unless a key names another method. An atom's number is its place in the cell, and a bonded neighbour is any atom within about 1.3 times the sum of the covalent radii, which at a saddle can be a mere contact. Energies count from the surface before the step, with any arriving gas far away. An imaginary wavenumber is from DFT's curvature along a direction that the optimiser's model gave, so its size is a lower limit. Bader's charges are left out where their basins were doubtful, and on a slab with covalent bonds between like atoms, where their signs can mislead. Löwdin's are on another scale, and are too positive by the electrons that their orbitals miss, as their mean shows. A slab's gap and edges are those of the whole thin slab at its k-points, surface states and underside included, so they aren't the material's own. Those points omit Γ, so they can overstate even the slab's gap, and serve only to compare states. The dipole is the whole cell's, and is positive where its positive end is on top.", "in_order": [{"state": "the surface before the step", "is": "a minimum", "energy_eV": 0.0, "bonded_neighbours_Å": {"Si145": "Si22 2.39, Ge10 2.40, Ge6 2.48", "Ge10": "Si145 2.40, Si26 2.45, Si22 2.55, Ge9 2.55"}, "loewdin_charges_e": {"Si145": 0.08, "Ge10": 0.02, "mean of all atoms": 0.04}, "gap_eV": {"r²SCAN+rVV10": 0.69, "HSE06-D3(BJ)": 1.04}, "band_edges_from_the_vacuum_eV": {"r²SCAN+rVV10": {"highest_filled": -5.16, "lowest_empty": -4.48}, "HSE06-D3(BJ)": {"highest_filled": -5.27, "lowest_empty": -4.23}}, "dipole_e_Å": -0.07}, {"state": "the path's start", "is": "a minimum", "energy_eV": 0.0}, {"state": "saddle 1", "is": "a saddle", "energy_eV": 0.49, "imaginary_wavenumber_per_cm": 105, "bonded_neighbours_Å": {"Si145": "Ge10 2.24, Si22 2.43", "Ge10": "Si145 2.24, Si26 2.51, Si22 2.77, Ge9 2.48"}, "loewdin_charges_e": {"Si145": 0.16, "Ge10": 0.11, "mean of all atoms": 0.04}, "gap_eV": {"r²SCAN+rVV10": 0.86, "HSE06-D3(BJ)": 1.25}, "dipole_e_Å": -0.06, "other_bonds_since_the_reactants": "Ge6–Si145 parted"}, {"state": "intermediate 1", "is": "a minimum", "energy_eV": 0.3, "other_bonds_since_the_reactants": "Si26–Si145 formed, and Ge6–Si145 parted"}, {"state": "saddle 2", "is": "a saddle", "energy_eV": 0.95, "imaginary_wavenumber_per_cm": 125, "bonded_neighbours_Å": {"Si145": "Ge10 2.24, Si26 2.32, Si22 2.32", "Ge10": "Si145 2.24, Ge9 2.45"}, "loewdin_charges_e": {"Si145": -0.01, "Ge10": 0.17, "mean of all atoms": 0.04}, "gap_eV": {"r²SCAN+rVV10": 0.51, "HSE06-D3(BJ)": 0.87}, "dipole_e_Å": -0.09, "other_bonds_since_the_reactants": "Si26–Si145 formed, and Ge6–Si145, Ge10–Si22 and Ge10–Si26 parted"}, {"state": "the path's end", "is": "a minimum", "energy_eV": -0.02, "bonded_neighbours_Å": {"Si145": "Si22 2.34, Si26 2.35, Ge10 2.35, Ge9 2.75", "Ge10": "Si145 2.35, Ge9 2.47"}, "loewdin_charges_e": {"Si145": 0.06, "Ge10": 0.14, "mean of all atoms": 0.04}, "gap_eV": {"r²SCAN+rVV10": 0.64, "HSE06-D3(BJ)": 0.98}, "dipole_e_Å": 0.01, "other_bonds_since_the_reactants": "Ge9–Si145 and Si26–Si145 formed, and Ge6–Si145, Ge10–Si22 and Ge10–Si26 parted"}]}, "structures": {"about": "Positions in Å of the reacting groups and the atoms that hold them, with the vacuum along +z. The slab is periodic in its plane, so two bonded atoms may be printed a cell apart. The minima and saddles are r²SCAN+rVV10's.", "the path's start": "Ge6 3.20 3.93 15.22; Ge9 0.45 7.70 15.42; Ge10 2.98 7.59 15.08; Si22 3.82 5.70 13.58; Si26 3.74 9.59 13.88; Si145 4.51 5.93 15.86", "saddle 1": "Ge6 3.38 3.86 15.39; Ge9 0.21 7.77 15.40; Ge10 2.68 7.78 15.15; Si22 3.82 5.67 13.76; Si26 3.71 9.65 13.83; Si145 4.79 7.10 15.48", "saddle 2": "Ge6 3.34 3.86 15.41; Ge9 -0.61 7.68 15.38; Ge10 1.75 7.68 16.02; Si22 3.82 5.62 13.77; Si26 3.82 9.76 13.77; Si145 3.62 7.69 14.79", "the path's end": "Ge6 3.36 3.88 15.41; Ge9 0.53 7.66 15.16; Ge10 2.14 6.57 16.66; Si22 3.76 5.71 13.78; Si26 3.72 9.71 13.82; Si145 3.27 7.69 14.93"}, "run_times": ["relaxations with the learned potential PET-MAD and D3(BJ), 5 runs (145 atoms): 45 to 210 s each on 8 vCPUs (AMD EPYC, Intel Xeon).", "r²SCAN+rVV10 relaxation in our DFT code, with the learned potential PET-MAD choosing the steps, 5 runs (145 atoms): 44 to 95 s each on 16 vCPUs (AMD EPYC, Intel Xeon).", "r²SCAN+rVV10 single point in our DFT code, with a search for lower electronic states, 10 runs (145 atoms): 129 to 315 s each on 16 vCPUs (AMD EPYC, Intel Xeon).", "search for the step's paths with the learned potential PET-MAD and D3(BJ) (145 atoms): 6,845 s on 16 vCPUs (AMD EPYC).", "r²SCAN+rVV10 search for saddles and their ends in our DFT code, with the learned potential PET-MAD choosing the steps (145 atoms): 1,808 s on 16 vCPUs (AMD EPYC).", "rev-vdW-DF2 single point in our DFT code, with a search for lower electronic states, 2 runs (145 atoms): 66 to 86 s each on 16 vCPUs (AMD EPYC).", "RPBE single point in our DFT code, with a search for lower electronic states, 2 runs (145 atoms): 75 to 76 s each on 16 vCPUs (AMD EPYC).", "HSE06-D3(BJ) single point in our DFT code, with a search for lower electronic states, 2 runs (145 atoms): 20 to 23 s each on one H200.", "rev-vdW-DF2 single points on 3 structures in our DFT code, with a search for lower electronic states (145 atoms): 347 s on 16 vCPUs (Intel Xeon).", "RPBE single points on 3 structures in our DFT code, with a search for lower electronic states (145 atoms): 220 s on 16 vCPUs (AMD EPYC).", "HSE06-D3(BJ) single points on 3 structures in our DFT code, with a search for lower electronic states (145 atoms): 66 s on one H200.", "r²SCAN+rVV10 force constants by finite differences in our DFT code, 4 runs (145 atoms): 382 to 540 s each on 16 vCPUs (AMD EPYC)."]}